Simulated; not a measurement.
{"material": "amorphous SiO₂/largely crystalline HfO₂ with an oxide layer of 50% Sm and 50% Te", "family": "dipole layers between amorphous silica and largely crystalline hafnia", "design": {"dopant": "Sm", "codopant": "Te", "share": 50}, "added_cations_1e14_per_cm2": {"Sm": 3.63, "Te": 3.63}, "method": "Learned potentials made this structure. NEP89 quenched the two films, and PET-MAD relaxed them, and then, with every mass set to 25 u, melted the middle of the stack at 5000 K, held it at 3200 K for 4.5 ps, cooled it to 1400 K in 9 ps and then to 100 K, and relaxed it. r²SCAN in our DFT code at 500 eV (PAW, Γ point, dipole correction) then relaxed it for up to 12 steps, towards 0.12 eV/Å. Atoms tagged 0 stayed where the potentials put them, and those tagged 2 moved as one body. The undoped stacks' and crystalline oxides' values were calculated beforehand in our DFT code, with the same PAW files. A threshold shift is the vacuum step of a blank, which is the same stack with a layer of HfO₂, less this stack's. The learned potential is poor for open 4f shells, so it melted Y in place of Sm, and only the DFT relaxation tells the two apart. There Sm is trivalent, with its 4f electrons held in the core, so their levels are left out of the gap.", "check_against_measurements": "This method missed its check: for six elements, differences between mean shifts were 0.32 V off, where 0.25 was allowed and predicting no change gives 0.44. That supports a large change's direction, and not its size. The other quantities are unchecked. No measured shift was compared for Sm. No measured shift was compared for Te.", "limits": "There is no silicon channel, gate metal or fixed charge, and the layer was put at the interface by hand. The potentials have no explicit long-range electrostatics. PET-MAD's energies favour large dipoles more than r²SCAN's do, so it probably exaggerates differences between layers. The slab's free faces can set its gap. The melt's height is fixed by an assumed volume for each oxide, which the added thickness mostly repeats.", "note": "This is one small glass. Its step scatters from glass to glass by 0.6 to 1.2 V, depending on the layer, so only the mean of many is a prediction. A state's shares are as our DFT code divides it among the atoms, and another division would give other shares.", "caution": "Some of these results are doubtful; see the notes after them.", "zero_of_the_shifts": "The blank only adds HfO₂ to HfO₂, which should shift nothing, yet its vacuum step lies 0.26 ± 0.05 V from that of the stack with no layer, for an unknown cause. So the zero of these shifts is unsure by about that much, and those from the blank were mostly more negative than the measured ones.", "threshold_shift_of_all_cells_V": {"mean": -0.492, "standard_error": 0.078, "cells": 128, "mean_from_the_stack_with_no_layer": -0.228}, "r2SCAN": {"vacuum_step_hafnia_less_silica_eV": -1.769, "slab_gap_eV": 1.468, "highest_filled_state_shares": {"O": 0.95, "Si": 0.02, "Hf": 0.02, "Te": 0.01, "Sm": 0.01}, "lowest_empty_state_shares": {"O": 0.49, "Si": 0.0, "Hf": 0.06, "Te": 0.45, "Sm": 0.0}, "threshold_shift_V": 0.403, "largest_force_left_eV_per_angstrom": 0.426, "dopants": {"Sm": {"effective_coordination_number": 5.19, "oxygen_bond_angstrom": 2.348, "share_of_its_oxygens_on_Si": 0.38, "share_of_its_oxygens_on_Hf": 0.62}, "Te": {"effective_coordination_number": 2.78, "oxygen_bond_angstrom": 1.903, "share_of_its_oxygens_on_Si": 0.18, "share_of_its_oxygens_on_Hf": 0.73}}, "Si_O_Si_bridges": 42, "oxygens_on_one_Si": 12, "O_O_bonds": 0}, "structure_from_the_learned_potentials": {"cell_angstrom": [10.5, 10.5, 30.0], "elements": "O O O O O Si Si O Si Si Si Si O O O O O O Si O O O Si O Si Si O Si Si O O O O O O Si O O O O Si O O O O Si Si Si O O O Si Si Si O O O O O O O Si O O O Si O O Si Si O O Hf O O O Hf Hf O O O O Hf O O Hf O O Hf O Hf O O O Hf O O O O O Hf Hf O O O O O O O Hf O O O O O O O Hf Hf Hf Hf O O O O O Hf O O Hf Hf O O Hf Hf O O Hf Hf O Hf Hf O O Te O Sm O Te Sm O O O O O Sm O Sm O Te O Te O O O O", "tags": "0001110111010010110000111011001110100011000101001010110000100111100011111221121121211121112222111222211222222112111211222111222222121121121112211111111111111111111111", "positions_angstrom": [[0.65, 7.372, 8.832], [7.923, 1.244, 9.061], [8.606, 9.774, 6.048], [2.624, 3.437, 12.82], [2.812, 10.13, 11.106], [7.773, 6.669, 10.298], [7.054, 9.508, 6.49], [6.485, 7.019, 11.167], [8.051, 2.828, 9.423], [5.441, 3.223, 11.214], [3.577, 5.791, 7.423], [3.394, 9.546, 12.5], [9.646, 9.429, 8.356], [1.666, 3.479, 5.496], [8.946, 7.816, 10.353], [0.365, 2.667, 7.594], [2.21, 3.347, 17.615], [3.223, 5.536, 11.485], [6.63, 6.561, 7.226], [2.725, 1.775, 7.117], [2.504, 6.864, 6.824], [7.392, 6.573, 8.67], [3.683, 4.709, 12.856], [1.052, 1.507, 11.579], [7.234, 3.722, 17.864], [6.426, 0.661, 8.798], [5.616, 0.323, 10.114], [9.044, 4.032, 11.803], [10.016, 9.482, 6.787], [9.395, 3.806, 5.723], [9.203, 2.99, 10.529], [8.563, 5.402, 11.036], [7.477, 0.081, 12.053], [0.58, 0.2, 6.604], [5.443, 1.849, 12.091], [1.262, 1.297, 7.607], [8.175, 3.65, 8.036], [7.003, 2.709, 5.797], [6.714, 3.31, 10.237], [4.206, 3.459, 10.176], [0.353, 3.848, 6.447], [1.536, 0.612, 9.036], [5.041, 6.431, 7.514], [5.049, 9.702, 12.384], [3.737, 4.37, 6.677], [3.332, 0.502, 15.152], [5.783, 1.675, 6.106], [3.136, 2.977, 6.112], [8.179, 3.609, 13.086], [4.432, 2.27, 5.379], [2.892, 0.011, 13.674], [7.929, 3.869, 6.45], [3.016, 4.58, 10.177], [1.408, 0.234, 10.603], [6.676, 9.743, 8.063], [6.801, 7.912, 6.321], [5.627, 1.62, 7.74], [6.175, 0.134, 5.664], [3.966, 5.67, 14.083], [0.434, 5.36, 7.064], [0.163, 8.031, 6.371], [10.17, 8.492, 9.564], [0.352, 9.488, 10.671], [5.241, 4.312, 12.402], [3.298, 8.002, 12.79], [0.928, 6.899, 7.277], [2.892, 5.455, 8.854], [7.207, 5.324, 6.339], [5.914, 0.364, 11.692], [1.345, 3.101, 11.818], [1.657, 3.724, 10.348], [0.093, 3.96, 12.411], [3.256, 2.582, 19.192], [1.472, 0.204, 22.608], [10.216, 8.309, 24.618], [9.669, 9.446, 19.93], [1.454, 8.428, 16.75], [3.22, 1.62, 23.092], [1.863, 6.456, 18.619], [6.714, 4.126, 21.02], [6.721, 0.25, 24.563], [5.891, 4.365, 18.508], [10.218, 6.869, 23.095], [7.686, 8.97, 16.586], [0.067, 10.35, 16.875], [8.306, 7.846, 20.471], [4.968, 7.983, 22.804], [3.282, 9.499, 20.717], [5.099, 0.089, 20.417], [7.082, 9.471, 20.61], [4.969, 9.456, 24.193], [8.48, 5.455, 22.609], [3.219, 0.251, 24.564], [8.466, 7.981, 22.807], [1.279, 1.569, 16.785], [3.134, 1.46, 20.928], [3.392, 4.303, 20.207], [6.715, 8.309, 24.621], [4.968, 2.735, 22.801], [6.72, 5.5, 24.564], [4.969, 4.206, 24.192], [1.469, 5.713, 20.404], [8.083, 7.401, 18.615], [10.222, 5.5, 24.568], [3.219, 5.501, 24.566], [3.22, 8.311, 24.619], [8.48, 0.203, 22.609], [1.471, 5.453, 22.609], [10.221, 0.249, 24.566], [1.478, 0.022, 20.373], [7.998, 0.457, 18.441], [8.469, 2.732, 22.806], [3.478, 7.746, 16.894], [10.254, 1.298, 20.97], [6.955, 8.462, 13.955], [1.468, 7.982, 22.808], [4.891, 0.415, 15.447], [3.433, 8.104, 19.232], [3.217, 6.871, 23.094], [6.716, 6.87, 23.095], [1.469, 9.456, 24.194], [0.314, 4.381, 19.562], [6.664, 6.772, 20.997], [1.688, 1.247, 18.826], [4.974, 0.208, 22.608], [10.221, 3.059, 24.616], [8.469, 9.455, 24.194], [6.717, 3.06, 24.617], [1.472, 2.732, 22.804], [1.471, 4.205, 24.193], [8.059, 6.94, 16.602], [3.221, 3.06, 24.618], [2.601, 1.932, 15.371], [5.19, 5.334, 20.381], [6.718, 1.622, 23.093], [10.207, 6.796, 20.972], [10.331, 2.87, 16.233], [8.472, 4.205, 24.193], [8.376, 0.615, 20.405], [4.864, 1.458, 18.835], [9.182, 9.415, 17.858], [10.22, 1.619, 23.092], [4.97, 5.456, 22.607], [3.33, 6.789, 20.91], [0.448, 6.718, 14.246], [5.004, 9.364, 18.789], [6.122, 0.253, 17.147], [1.685, 9.075, 18.776], [4.414, 6.051, 16.891], [0.554, 4.764, 17.422], [8.228, 4.857, 17.121], [2.475, 10.176, 16.3], [7.969, 0.688, 14.756], [4.802, 6.565, 18.73], [6.962, 2.581, 16.742], [8.432, 2.806, 15.09], [6.643, 1.433, 21.014], [5.332, 7.252, 12.952], [9.17, 6.439, 14.905], [8.557, 4.263, 20.61], [1.361, 6.165, 15.814], [8.258, 9.727, 13.611], [6.048, 6.605, 16.156], [8.211, 3.077, 19.071], [10.076, 7.653, 17.156], [0.749, 8.488, 14.749]]}, "structure_after_r2SCAN": {"cell_angstrom": [10.5, 10.5, 30.0], "elements": "O O O O O Si Si O Si Si Si Si O O O O O O Si O O O Si O Si Si O Si Si O O O O O O Si O O O O Si O O O O Si Si Si O O O Si Si Si O O O O O O O Si O O O Si O O Si Si O O Hf O O O Hf Hf O O O O Hf O O Hf O O Hf O Hf O O O Hf O O O O O Hf Hf O O O O O O O Hf O O O O O O O Hf Hf Hf Hf O O O O O Hf O O Hf Hf O O Hf Hf O O Hf Hf O Hf Hf O O Te O Sm O Te Sm O O O O O Sm O Sm O Te O Te O O O O", "tags": "0001110111010010110000111011001110100011000101001010110000100111100011111221121121211121112222111222211222222112111211222111222222121121121112211111111111111111111111", "positions_angstrom": [[0.65, 7.372, 8.832], [7.923, 1.244, 9.061], [8.606, 9.774, 6.048], [2.636, 3.373, 12.743], [2.89, 10.089, 10.958], [7.826, 6.676, 10.27], [7.054, 9.508, 6.49], [6.585, 6.937, 11.243], [8.057, 2.822, 9.395], [5.5, 3.294, 11.238], [3.577, 5.791, 7.423], [3.36, 9.504, 12.387], [9.646, 9.429, 8.356], [1.666, 3.479, 5.496], [8.931, 7.877, 10.349], [0.365, 2.667, 7.594], [1.611, 3.508, 17.198], [3.144, 5.518, 11.468], [6.63, 6.561, 7.226], [2.725, 1.775, 7.117], [2.504, 6.864, 6.824], [7.392, 6.573, 8.67], [3.6, 4.691, 12.819], [1.069, 1.447, 11.56], [6.354, 4.005, 17.41], [6.426, 0.661, 8.798], [5.629, 0.346, 10.14], [9.093, 4.035, 11.634], [10.016, 9.482, 6.787], [9.395, 3.806, 5.723], [9.281, 2.963, 10.416], [8.75, 5.434, 10.874], [7.428, -0.011, 12.084], [0.58, 0.2, 6.604], [5.53, 1.917, 12.116], [1.262, 1.297, 7.607], [8.175, 3.65, 8.036], [7.003, 2.709, 5.797], [6.755, 3.357, 10.233], [4.259, 3.504, 10.202], [0.353, 3.848, 6.447], [1.536, 0.612, 9.036], [5.041, 6.431, 7.514], [5.0, 9.793, 12.49], [3.737, 4.37, 6.677], [2.809, 0.659, 14.838], [5.783, 1.675, 6.106], [3.136, 2.977, 6.112], [8.029, 3.666, 12.759], [4.432, 2.27, 5.379], [2.532, -0.147, 13.462], [7.929, 3.869, 6.45], [3.01, 4.555, 10.156], [1.441, 0.192, 10.575], [6.676, 9.743, 8.063], [6.801, 7.912, 6.321], [5.627, 1.62, 7.74], [6.175, 0.134, 5.664], [3.752, 5.623, 14.092], [0.434, 5.36, 7.064], [0.163, 8.031, 6.371], [10.178, 8.495, 9.558], [0.399, 9.448, 10.67], [5.206, 4.369, 12.449], [3.34, 7.951, 12.646], [0.928, 6.899, 7.277], [2.892, 5.455, 8.854], [7.207, 5.324, 6.339], [5.894, 0.398, 11.723], [1.345, 3.035, 11.768], [1.677, 3.657, 10.302], [0.082, 3.894, 12.36], [2.529, 2.746, 18.852], [0.835, 0.234, 22.249], [9.579, 8.34, 24.259], [9.227, 9.479, 19.55], [0.918, 8.663, 16.239], [2.582, 1.651, 22.733], [1.244, 6.575, 18.351], [6.128, 4.185, 20.586], [6.084, 0.281, 24.204], [5.053, 4.473, 18.215], [9.58, 6.9, 22.736], [7.095, 9.102, 16.756], [-0.506, 10.559, 16.187], [7.753, 7.719, 19.987], [4.331, 8.014, 22.446], [2.446, 9.565, 20.356], [4.206, 0.315, 20.073], [6.658, 9.352, 20.016], [4.332, 9.487, 23.834], [7.842, 5.486, 22.25], [2.581, 0.282, 24.205], [7.828, 8.012, 22.448], [0.682, 1.787, 16.379], [2.516, 1.548, 20.572], [2.704, 4.416, 19.911], [6.078, 8.34, 24.262], [4.331, 2.766, 22.442], [6.083, 5.53, 24.205], [4.332, 4.237, 23.833], [0.896, 5.73, 20.096], [7.677, 6.874, 18.241], [9.584, 5.531, 24.209], [2.582, 5.532, 24.207], [2.582, 8.342, 24.26], [7.843, 0.234, 22.25], [0.834, 5.484, 22.25], [9.584, 0.28, 24.207], [0.701, 0.067, 19.956], [7.703, 0.822, 18.158], [7.832, 2.763, 22.447], [2.88, 7.961, 16.549], [9.595, 1.366, 20.628], [7.377, 8.366, 14.138], [0.831, 8.012, 22.449], [4.356, 0.747, 15.158], [2.723, 8.207, 18.863], [2.58, 6.902, 22.734], [6.079, 6.901, 22.736], [0.832, 9.487, 23.835], [-0.248, 4.387, 19.288], [6.072, 6.784, 20.628], [0.974, 1.38, 18.462], [4.336, 0.238, 22.249], [9.584, 3.09, 24.257], [7.832, 9.486, 23.835], [6.08, 3.091, 24.258], [0.834, 2.763, 22.445], [0.834, 4.236, 23.834], [7.529, 7.161, 16.23], [2.584, 3.09, 24.259], [1.899, 2.017, 14.858], [4.519, 5.497, 19.988], [6.081, 1.653, 22.734], [9.573, 6.796, 20.622], [9.699, 3.064, 15.941], [7.835, 4.236, 23.834], [7.742, 0.504, 20.122], [4.136, 1.663, 18.52], [8.794, 9.753, 17.499], [9.583, 1.65, 22.733], [4.333, 5.487, 22.248], [2.753, 6.87, 20.553], [0.008, 6.602, 13.971], [4.273, 9.551, 18.554], [5.563, 0.435, 16.928], [0.984, 9.216, 18.259], [3.866, 6.322, 16.425], [-0.128, 5.005, 17.079], [6.998, 5.054, 16.31], [1.989, 10.376, 16.036], [7.383, 0.777, 14.784], [4.209, 6.779, 18.357], [6.184, 2.67, 16.548], [7.748, 3.111, 14.865], [6.011, 1.392, 20.621], [5.378, 7.24, 13.056], [8.951, 6.012, 14.943], [7.937, 4.104, 20.283], [1.059, 6.34, 15.512], [8.28, 10.005, 13.736], [5.391, 7.145, 15.669], [7.696, 3.837, 18.416], [9.478, 7.952, 16.689], [0.163, 8.438, 14.255]]}, "notes_on_the_results": {"known_limit": "Where our DFT code holds a lanthanide's 4f shell in the core, it uses pslibrary's PAW files with an added f projector. That projector was set by agreement with VASP, so a repeat in VASP isn't wholly independent. "}, "run_times": ["melt and quench of 2 cells with the learned potential PET-MAD, 64 runs (166 atoms): 2,149 to 7,914 s each on 4 vCPUs (AMD EPYC, Intel Xeon).", "r²SCAN relaxation in our DFT code, 128 runs (166 atoms): 129 to 959 s each on 16 vCPUs (AMD EPYC, Intel Xeon).", "HSE06 single point in our DFT code, 4 runs (166 atoms): 522 to 1,186 s each on 16 vCPUs (AMD EPYC, Intel Xeon)."]}